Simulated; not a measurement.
{"formula": "Li4CaB10O16(OH)4", "space_group": "Pnc2", "property": "band gap", "method": {"name": "HSE06, without phonons or spin–orbit coupling, but for the values that name the coupling", "program": "dft"}, "structure": {"cell": {"a": 8.284, "b": 8.793, "c": 9.335}, "sites": [["Li", "4c", 0.1767, 0.057, 0], ["Li", "4c", 0.3246, 0.5464, 0.1907], ["Ca", "2a", 0, 0, 0.372], ["H", "4c", 0.3194, 0.1211, 0.3649], ["H", "4c", 0.3147, 0.6475, 0.7686], ["B", "2a", 0, 0, 0.7206], ["B", "2b", 0.5, 0, 0.9676], ["B", "4c", 0.0714, 0.7484, 0.608], ["B", "4c", 0.1821, 0.225, 0.752], ["B", "4c", 0.3165, 0.7231, 0.4516], ["B", "4c", 0.4304, 0.2399, 0.0945], ["O", "4c", 0.0665, 0.1811, 0.1611], ["O", "4c", 0.0976, 0.5976, 0.1191], ["O", "4c", 0.1016, 0.0932, 0.8077], ["O", "4c", 0.1779, 0.6606, 0.5354], ["O", "4c", 0.2193, 0.1753, 0.3747], ["O", "4c", 0.2441, 0.6685, 0.8481], ["O", "4c", 0.3257, 0.1752, 0.6744], ["O", "4c", 0.3944, 0.0925, 0.0641], ["O", "4c", 0.399, 0.5996, 0.3815], ["O", "4c", 0.4277, 0.6935, 0.051]], "relaxed_in": "r²SCAN", "starting_structure": "a calculated one from the Materials Project"}, "values": {"band_gap_eV": 6.85, "gap_type": "direct", "valence_top_at": "Γ", "conduction_bottom_at": "Γ", "least_direct_gap_eV": 6.85, "band_gap_with_spin_orbit_eV": 6.85}, "ground_state": {"method": "r²SCAN", "program": "dft", "energy_above_hull_meV_per_atom": 2, "band_gap_eV": 5.62, "magnetic_order": "none"}, "notes_on_the_results": {"notes": ["Spin–orbit coupling doesn't change the gap in r²SCAN on this structure, and so is taken not to change HSE06's."], "on_the_method": {"known_error": "In our tests on 19 crystals other than halides to which it gave over 6 eV, HSE06 missed the measured gap, mostly an edge of absorption, by 0.65 eV on average, and was usually too narrow."}}, "run_times": {"this_property": ["HSE06 single point with band energies (78 atoms, 8 k-points, bands at 4 k-points): 51 s on 16 vCPUs (AMD EPYC).", "r²SCAN+SOC single point with band energies (78 atoms, 3×3×3 k-mesh, with a search for the band edges over many further k-points): 7.9 min on 16 vCPUs (AMD EPYC).", "Together these used 2.3 vCPU-hours.", "Of these, the runs added for a study of the band edges with spin–orbit coupling (methods run: r²SCAN+SOC) used 2.1 vCPU-hours.", "A calculation may also rest on runs that weren't added for it."]}}